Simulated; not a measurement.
{"formula": "GdI2", "space_group": "R3m", "property": "band gap", "method": {"name": "HSE06, without phonons or spin–orbit coupling, but for the values that name the coupling", "program": "dft", "known_error": "In our tests on 27 semiconductors to which it gave under 1 eV, HSE06 missed the measured gap by 0.2 eV on average."}, "notes": ["The least direct gap is taken within one spin.", "That is with the moments along c, and is only an estimate, since a magnet's band edges may be other states in the two methods.", "Coordinates of k are in the reciprocal axes of the conventional cell.", "The remaining notes are on the crystal's structure and ground state.", "r²SCAN+rVV10 can choose the wrong magnetic order, or give one to a crystal that really has none."], "caution": "The crystal's structure or ground state is in some doubt; see the notes after the results.", "values": {"band_gap_eV": 0.79, "gap_type": "between opposite spins", "valence_top_at": "zone-boundary point k = (0, 0, 1.5)", "conduction_bottom_at": "zone-boundary point k = (0, 0.5, 1)", "least_direct_gap_eV": 1.4, "least_direct_gap_at": "zone-boundary point k = (0, 0, 1.5)", "band_gap_with_spin_orbit_eV": 0.66}, "structure": {"cell": {"a": 4.084, "c": 22.709}, "sites": [["Gd", "3a", 0, 0, 0], ["I", "3a", 0, 0, 0.2431], ["I", "3a", 0, 0, 0.4237]], "relaxed_in": "r²SCAN+rVV10", "starting_structure": "a calculated one from the Alexandria database"}, "ground_state": {"method": "r²SCAN+rVV10", "program": "dft", "energy_above_hull_meV_per_atom": 0, "band_gap_eV": 0.54, "band_gap_with_spin_orbit_eV": 0.41, "magnetic_order": "ferromagnetic", "kind_of_order_is_decided_in_this_method": false}, "notes_on_the_results": {"notes": ["The valence top is in the majority spin, and the conduction bottom in the other.", "The gap with spin–orbit coupling is HSE06's, less the 0.13 eV that the coupling takes from the gap in r²SCAN+rVV10 on this structure.", "The remaining notes are on the crystal's structure and ground state.", "The magnetic order is undecided, since the lowest states are too close to rank with confidence.", "The gap depends on the order: in r²SCAN+rVV10 and on the same k-points, another state, with opposed spins and no net moment, has a gap that is 0.31 eV wider."]}, "run_times": {"this_property": ["HSE06 single point with band energies (3 atoms, 64 k-points, bands at 6 k-points, spin-polarised): 23 s on 16 vCPUs (Intel Xeon).", "PBEsol+U single point (3 atoms, 25 k-points, spin-polarised): 5 s on 4 vCPUs (Intel Xeon).", "HSE06 single point (3 atoms, 64 k-points, spin-polarised): 10 s on 16 vCPUs (Intel Xeon).", "Together these used 9.1 vCPU-minutes."]}}